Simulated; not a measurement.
{"formula": "MgV3O(PO4)3", "space_group": "P2_1/m", "property": "band gap", "method": {"name": "HSE06, without phonons or spin–orbit coupling", "program": "dft", "known_error": "In our tests on seven magnetic oxides of Ti or V, HSE06's gap was 0.9 to 2.2 eV wider than the measured one."}, "notes": ["HSE06 can hold up moments and open a false gap in a compound that is really a metal, as many with one d electron or a mixed valence are.", "Coordinates of k are in the reciprocal axes of the conventional cell.", "The remaining notes are on the crystal's structure and ground state.", "r²SCAN+U can choose the wrong magnetic order, or give one to a crystal that really has none."], "caution": "The crystal's structure or ground state is in some doubt; see the notes after the results.", "structure": {"cell": {"a": 7.492, "b": 6.392, "c": 9.897, "beta": 100.33}, "sites": [["Mg", "2e", 0.3694, 0.25, 0.8058], ["V", "2a", 0, 0, 0], ["V", "2e", 0.3514, 0.25, 0.2049], ["V", "2e", 0.7804, 0.25, 0.4284], ["P", "2e", 0.2182, 0.25, 0.5029], ["P", "2e", 0.6756, 0.25, 0.1027], ["P", "2e", 0.7293, 0.25, 0.7607], ["O", "2e", 0.0257, 0.25, 0.4168], ["O", "2e", 0.1211, 0.25, 0.0962], ["O", "2e", 0.3489, 0.25, 0.4007], ["O", "2e", 0.4831, 0.25, 0.0181], ["O", "2e", 0.6289, 0.25, 0.249], ["O", "2e", 0.7736, 0.25, 0.6173], ["O", "2e", 0.9108, 0.25, 0.8649], ["O", "4f", 0.2162, 0.5483, 0.9088], ["O", "4f", 0.2504, 0.0648, 0.6036], ["O", "4f", 0.3894, 0.5651, 0.2126]], "relaxed_in": "r²SCAN+U (U = 1 eV on V)", "starting_structure": "a calculated one from the Materials Project"}, "values": {"band_gap_eV": 2.47, "gap_type": "direct", "valence_top_at": "zone-boundary point k = (0.5, 0, −0.5)", "conduction_bottom_at": "zone-boundary point k = (0.5, 0, −0.5)", "least_direct_gap_eV": 2.47, "sizes_of_the_largest_moments_within_atomic_spheres_μB": {"V": 1.58}}, "ground_state": {"method": "r²SCAN+U", "program": "dft", "energy_above_hull_meV_per_atom": 60, "band_gap_eV": 0.95, "magnetic_order": "ferrimagnetic", "kind_of_order_is_decided_in_this_method": false}, "notes_on_the_results": {"notes": ["Both edges belong to the majority spin.", "The remaining notes are on the crystal's structure and ground state.", "The magnetic order is undecided, since the lowest states are too close to rank with confidence."]}, "run_times": {"this_property": ["HSE06 single point with band energies (40 atoms, 18 k-points, bands at 7 k-points, spin-polarised): 3.7 min on 16 vCPUs (Intel Xeon)."]}}